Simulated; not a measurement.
{"formula": "C10H8N4O6V", "space_group": "P2_1", "property": "refractive index and optical absorption", "method": {"name": "r²SCAN+rVV10 by independent particles, moved to HSE06's gap, without excitons, local fields, phonons or spin–orbit coupling", "program": "dft", "known_error": "We have no test on magnets, and in our tests on 54 other crystals with direct gaps over 1.2 eV, it missed the refractive index measured below the gap by 3% on average."}, "notes": ["In a magnet one shift for all transitions is crude, and those within an ion's own shell, which colour many such crystals, are missing.", "The onsets share the error of HSE06's gap. In our tests on seven magnetic oxides of Ti or V, HSE06's gap was 0.9 to 2.2 eV wider than the measured one.", "Coordinates of k are in the reciprocal axes of the conventional cell.", "The remaining notes are on the crystal's structure and ground state.", "Without a U, the gap in r²SCAN+rVV10 of a compound with moments on an open d shell can be several times too narrow.", "r²SCAN+rVV10 can choose the wrong magnetic order, or give one to a crystal that really has none."], "caution": "The crystal's structure or ground state is in some doubt; see the notes after the results.", "structure": {"cell": {"a": 5.805, "b": 12.875, "c": 8.29, "beta": 105.64}, "sites": [["V", "2a", 0.0149, 0.0018, 0.3815], ["C", "2a", 0.117, 0.2122, 0.9024], ["C", "2a", 0.1414, 0.2954, 0.8016], ["C", "2a", 0.1633, 0.8786, 0.123], ["C", "2a", 0.185, 0.795, 0.0235], ["C", "2a", 0.3117, 0.9745, 0.1415], ["C", "2a", 0.336, 0.469, 0.2408], ["C", "2a", 0.3805, 0.1109, 0.6107], ["C", "2a", 0.3557, 0.8295, 0.581], ["C", "2a", 0.4339, 0.3001, 0.3019], ["C", "2a", 0.4566, 1.0002, 0.6427], ["O", "2a", 0.1968, 0.4518, 0.5564], ["O", "2a", 0.1624, 0.122, 0.5178], ["O", "2a", 0.1915, 0.5995, 0.788], ["O", "2a", 0.2768, 0.038, 0.2493], ["O", "2a", 0.4516, 0.9862, 0.0522], ["O", "2a", 0.4835, 0.6817, 0.3271], ["N", "2a", 0.002, 0.878, 0.2123], ["N", "2a", 0.0474, 0.7113, 0.0122], ["N", "2a", 0.2811, 0.3694, 0.2126], ["N", "2a", 0.3037, 0.93, 0.5545], ["H", "2a", 0.1143, 0.6328, 0.8698], ["H", "2a", 0.2334, 0.145, 0.9144], ["H", "2a", 0.2715, 0.2949, 0.7294], ["H", "2a", 0.2151, 0.5271, 0.1694], ["H", "2a", 0.2307, 0.7728, 0.5106], ["H", "2a", 0.3389, 0.5625, 0.855], ["H", "2a", 0.317, 0.7963, 0.9526], ["H", "2a", 0.3901, 0.2183, 0.2806]], "relaxed_in": "r²SCAN+rVV10", "starting_structure": "a measured one from the Crystallography Open Database"}, "values": {"refractive_index_at_long_wavelengths": 1.78, "electronic_permittivity": 3.16, "refractive_index_at_589_nm": 1.83, "refractive_index_at_589_nm_by_polarisation": {"nearly perpendicular to the ab plane": 1.74, "at 4° from a": 1.83, "along b": 1.93}, "birefringence_at_long_wavelengths": 0.171, "birefringence_at_589_nm": 0.189, "abbe_number": 16, "onset_of_direct_absorption_at_1_per_μm_eV": 3.33, "onset_above_band_gap_eV": 0.23, "onset_of_direct_absorption_at_10_per_μm_eV": 3.35, "direct_absorption_at_589_nm_per_μm": 0, "efficiency_of_an_ideal_solar_cell_0.5_μm_thick_by_direct_absorption_percent": 1.5}, "ground_state": {"method": "r²SCAN+rVV10", "program": "dft", "energy_above_hull_meV_per_atom": 219, "magnetic_order": "ferromagnetic", "kind_of_order_is_decided_in_this_method": false}, "notes_on_the_results": {"notes": ["Every transition is moved up by 1.65 eV, which makes the least direct gap 3.33 eV, as in HSE06. The band gap in HSE06 is 3.10 eV, and without a phonon or the flip of a spin nothing is absorbed between the two.", "The transition across r²SCAN+rVV10's least direct gap, at the zone-boundary point k = (0.5, 0, 0), is weak: its Kane energy 2|p|²/m is 0.21 eV, as a mean over polarisations. Several states lie at each end, and the Kane energy is summed over those at one end. The first transition at that point whose mean Kane energy is 1 eV or more lies 2.11 eV higher. But absorption is strong just above that gap, so the transition across the least direct gap doesn't describe the edge.", "Some polarisation reaches 1 per μm at 3.33 eV, and at 3.49 eV all of them do, a spread of 0.16 eV. The first polarisation lies along c and the last nearly perpendicular to the bc plane, 88° apart.", "Up to 10 eV, the mean ε₂, smoothed by 0.1 eV, has peaks of 1.9 at 3.4 eV, 3.1 at 5.8 eV, 3.3 at 6.8 eV and 2.4 at 9.1 eV.", "Sunlight (AM1.5G) offers 1.3 mA/cm² above the band gap of 3.10 eV, of which a film 500 nm thick on a mirror, with no reflection at its front, absorbs 0.6 by direct transitions. With only the radiative loss of a perfect absorber with that gap, a film's efficiency would be 1.5%.", "The remaining notes are on the crystal's structure and ground state.", "Its volume ends 6% smaller than in the measured structure from which it began. The calculation leaves out thermal and zero-point expansion.", "The magnetic order is undecided, since the lowest states are too close to rank with confidence."]}, "run_times": {"this_property": ["HSE06 single point with band energies (58 atoms, 12 k-points, bands at 7 k-points, spin-polarised): 3.8 min on 16 vCPUs (Intel Xeon).", "r²SCAN+rVV10 single point with independent-particle optics (58 atoms, 90 k-points, 271 bands, k·p interpolation between the k-points, spin-polarised): 8.4 min on 16 vCPUs (Intel Xeon).", "r²SCAN+rVV10 single point with independent-particle optics (58 atoms, 90 k-points, 1 k-point for the optics, 86 empty bands, spin-polarised): 2.4 min on 16 vCPUs (AMD EPYC).", "Together these used 3.9 vCPU-hours."]}}